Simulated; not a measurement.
{"layers_of": "dmap", "formula": "C5H12NO", "series": "Only the coverage changes.", "abbreviations": {"dmap": "1-dimethylamino-2-propoxide, C5H12NO"}, "face": "θ-CuAl₂(001)", "about": "Part of a network of reactions for the thermal atomic layer deposition of CuAl2 on itself. The slab was cut from the crystal at rev-vdW-DF2's lattice (a = 6.044, c = 4.870 Å), and is 7.1 Å thick, with its lowest 55% of atoms held and Al outermost. In rev-vdW-DF2 it had the lowest surface energy of 29 endings of 9 low-index faces that aren't polar, each in its smallest cell, at chemical potentials midway between those of the film's equilibria with its two neighbouring solids. In rev-vdW-DF2's tests of this slab with Cl, CO and an adatom, a finer k-mesh than the energies' moved an energy of adsorption by up to 0.07 eV (5.8%), a wider cell (where the site was the same) by 0.02 eV (1.8%), and more held layers by 0.10 eV (8.0%), where the percentages are of those energies' mean size. The film is taken to be this form of the crystal, though it may grow in another, or be amorphous.", "method": "Plane-wave PAW DFT in our DFT code. rev-vdW-DF2 made the structures and vibrations, from starts that learned potentials proposed, and r²SCAN+rVV10, optB88-vdW and RPBE are single points on those structures. optB88-vdW is close kin to rev-vdW-DF2, so their agreement shows little. RPBE has no dispersion, so it binds large fragments too weakly, to the slab and to each other. A star marks what is adsorbed. Energies are electronic, with no zero-point energy unless they say so. PET-MAD ran with D3 dispersion. The slab is Al80Cu30, with its lowest 60 atoms held, in a cell of 1.83 nm² by 27.5 Å, with a dipole correction. Its k-mesh is 2×2 shifted for structures and 3×3 for energies, which are extrapolated from a Gaussian smearing of 0.2 eV. Each energy had a search for lower electronic states. rev-vdW-DF2's also tested for a magnet, and the other methods have spin only where it found one. Each layer is the lowest that was found with every copy whole and touching the slab, and with no atom of the slab over about 1.8 Å from its site. It has to repeat with the cell, so an order that doesn't fit is missed. Copies may not come within bonding distance, of about 1.25 single bonds, except by metal, Si or B atoms, or as bare P. Nothing here tests a layer against breaking up, or against a compound of the film. The cell holds only a few copies, and some counts can't pack evenly in it. So where the binding jumps, and by how much, depends on the cell as well as on the ligand. ", "known_errors": ["Against 9 binding energies of H, O and small molecules on Ru, Rh and Ir, derived from measurements, the mean absolute error was 0.33 eV (29% of the mean size) in rev-vdW-DF2, 0.49 (43%) in r²SCAN+rVV10, 0.33 (29%) in optB88-vdW and 0.29 (25%) in RPBE. In rev-vdW-DF2, all of them were too strong. RPBE's error is mostly that of NH₃ and two alkanes, which it binds too weakly or not at all. In rev-vdW-DF2, 7 differences between them of over 0.2 eV (0.61 on average) were 25% off, and 100% had the right sign. So rev-vdW-DF2 missed our pass mark (0.2 eV and 25%, with differences under 50% off and 85% right in sign). Trends between faces are barely tested. No measured case had a halogen, a precursor or a large ligand, or was on Mo or a compound.", "Against the 7 densest layers seen in vacuum on Ru and Rh, the mean absolute error was 0.10 of a layer (17% of the mean size) in rev-vdW-DF2, 0.14 (23%) in r²SCAN+rVV10, 0.10 (17%) in optB88-vdW and 0.08 (14%) in RPBE. Ours end where one more molecule binds by under 30 kT, partly at assumed temperatures, and Cl's and Br's were 56% and 31% too dense in rev-vdW-DF2, though slow sticking may limit the measured ones. Against 2 measured falls of binding with coverage on Ru, the mean absolute error was 0.18 eV (41% of the mean size) in rev-vdW-DF2, 0.15 (34%) in r²SCAN+rVV10, 0.18 (40%) in optB88-vdW and 0.07 (16%) in RPBE. So rev-vdW-DF2 met our pass mark (20% in the layers, and 0.2 eV and 50% in the falls). No measured case was of a large ligand, or on Mo or a compound.", "For 42 random fragments and faces, a search twice as long from another seed differed by 0.010 eV a copy on average over 216 counts (4% of their mean change with coverage), and 0.24 at worst, where no atom of the slab had moved by over 0.8 Å. Where one had, it was 0.037 eV a copy on average over 69 counts (11% of their mean change with coverage), and 0.23 at worst.", "In 54 random cases with no spin in the narrower cells, VASP's r²SCAN+rVV10 gave the changes in a copy's mean energy with coverage within 0.011 eV of this program's on average (2.4% of their mean size), and 0.05 eV at worst."], "search": "At each count the learned potential PET-MAD began 64 to 112 relaxations, of ordered and random arrangements and of changes to the lowest. Another learned potential also ranked the lowest, with short anneals. DFT relaxed up to 4 of each count, and a lower one may exist.", "reaction": "5 CH4(g) + H2O(g) + NH3(g) → dmap* + 6.5 H2(g)", "how_to_read": "A further copy's energy is the mean for those added since the row before. Structures have z from the clean slab's highest atom, and leave out H. Distances between copies leave out H.", "clean_face_in_rev-vdW-DF2": {"sides_Å": [[13.52, 0.0], [0.0, 13.52]], "repeats_of_its_smallest_cell": 5, "work_function_eV": 4.06, "highest_atoms_Å": "Al 4.99 8.20 -2.27; Al 10.39 10.90 -2.27; Al 2.28 0.08 -2.27; Al 7.69 2.79 -2.27; Al 13.09 5.49 -2.27; Al 8.20 8.53 -2.27; Al 0.09 11.23 -2.27; Al 5.49 0.42 -2.27; Al 10.90 3.12 -2.27; Al 2.79 5.83 -2.27; Al 5.32 4.98 -2.27; Al 10.73 7.69 -2.27; Al 2.62 10.39 -2.27; Al 8.02 13.09 -2.27; Al 13.43 2.28 -2.27; Al 8.53 5.32 -2.27; Al 0.42 8.02 -2.27; Al 5.83 10.73 -2.27; Al 11.23 13.43 -2.27; Al 3.12 2.62 -2.27; Cu 6.76 6.76 -0.96; Cu 12.16 9.46 -0.96; Cu 4.05 12.16 -0.96; Cu 9.46 1.35 -0.96; Cu 1.35 4.05 -0.96; Cu 2.70 8.11 -0.96; Cu 8.11 10.81 -0.96; Cu 0.00 0.00 -0.96; Cu 5.41 2.70 -0.96; Cu 10.81 5.41 -0.96; Al 9.05 6.87 0.00; Al 0.94 9.57 0.00; Al 6.34 12.28 0.00; Al 11.75 1.46 0.00; Al 3.64 4.16 0.00; Al 6.87 4.47 0.00; Al 12.27 7.17 0.00; Al 4.16 9.88 0.00; Al 9.57 12.58 0.00; Al 1.46 1.77 0.00; Al 6.65 9.05 0.00; Al 12.05 11.75 0.00; Al 3.94 0.94 0.00; Al 9.35 3.64 0.00; Al 1.24 6.34 0.00; Al 4.47 6.65 0.00; Al 9.88 9.35 0.00; Al 1.77 12.05 0.00; Al 7.18 1.24 0.00; Al 12.58 3.94 0.00"}, "layers": [{"copies": 1, "per_nm²": 0.5, "each_further_copy_eV": {"rev-vdW-DF2": 2.08, "r²SCAN+rVV10": 2.35, "optB88-vdW": 1.88, "RPBE": 4.5, "range": "2.62 eV, 97% of their mean size (0.47 eV without RPBE)", "signs": "agree"}, "in_rev-vdW-DF2": {"copies_by_their_bonds": {"N to 1 Al; O to 2 Al": 1}, "bonds_to_the_slab_Å": {"N–Al": "2.22", "O–Al": "1.86 to 1.94"}, "mean_bader_charge_e": -1.04, "work_function_eV": 3.16, "largest_move_of_a_slab_atom_Å": 0.71, "structure_Å": "C 6.95 15.09 3.01; C 7.07 13.64 2.55; O 6.74 13.50 1.15; C 6.09 12.74 3.27; N 6.08 11.39 2.65; C 7.28 10.62 3.07; C 4.87 10.67 3.13"}}, {"copies": 2, "per_nm²": 1.1, "each_further_copy_eV": {"rev-vdW-DF2": 2.23, "r²SCAN+rVV10": 2.52, "optB88-vdW": 2.02, "RPBE": 4.72, "range": "2.70 eV, 94% of their mean size (0.50 eV without RPBE)", "signs": "agree"}, "mean_of_all_copies_eV": {"rev-vdW-DF2": 2.15, "r²SCAN+rVV10": 2.44, "optB88-vdW": 1.95, "RPBE": 4.61}, "in_rev-vdW-DF2": {"copies_by_their_bonds": {"N to 1 Al; O to 2 Al": 2}, "bonds_to_the_slab_Å": {"N–Al": "2.24", "O–Al": "1.86 to 1.94"}, "to_the_nearest_other_copy_Å": "3.95", "mean_bader_charge_e": -1.07, "work_function_eV": 2.5, "largest_move_of_a_slab_atom_Å": 0.7, "structure_Å": "C 12.23 4.31 2.99; C 12.40 2.87 2.55; O 12.13 2.69 1.15; C 11.41 1.95 3.25; N 11.44 0.60 2.66; C 12.66 -0.13 3.08; C 10.26 -0.15 3.12; C 7.02 9.46 2.98; C 5.58 9.24 2.56; O 5.39 9.49 1.15; C 4.64 10.21 3.25; N 3.29 10.14 2.66; C 2.60 8.90 3.08; C 2.51 11.30 3.13"}}, {"copies": 3, "per_nm²": 1.6, "each_further_copy_eV": {"rev-vdW-DF2": 2.58, "r²SCAN+rVV10": 2.92, "optB88-vdW": 2.34, "RPBE": 5.29, "range": "2.95 eV, 90% of their mean size (0.58 eV without RPBE)", "signs": "agree"}, "mean_of_all_copies_eV": {"rev-vdW-DF2": 2.3, "r²SCAN+rVV10": 2.6, "optB88-vdW": 2.08, "RPBE": 4.84}, "in_rev-vdW-DF2": {"copies_by_their_bonds": {"N to 1 Al; O to 2 Al": 3}, "bonds_to_the_slab_Å": {"N–Al": "2.25 to 2.32", "O–Al": "1.87 to 1.96"}, "to_the_nearest_other_copy_Å": "3.71 to 3.78", "mean_bader_charge_e": -1.1, "work_function_eV": 2.04, "largest_move_of_a_slab_atom_Å": 0.78, "structure_Å": "C 1.11 12.50 2.94; C 1.43 11.06 2.57; O 1.34 10.82 1.16; C 0.46 10.09 3.21; N 0.63 8.73 2.64; C 1.90 8.12 3.09; C -0.49 7.89 3.11; C 6.89 5.20 3.01; C 8.24 4.79 2.44; O 8.12 4.05 1.20; C 9.02 3.86 3.35; N 10.30 3.49 2.71; C 11.31 4.53 3.02; C 10.77 2.19 3.22; C 6.05 15.02 2.94; C 6.69 13.69 2.58; O 6.62 13.42 1.17; C 5.98 12.54 3.27; N 6.39 11.25 2.69; C 7.80 10.94 3.02; C 5.54 10.18 3.24"}}, {"copies": 4, "per_nm²": 2.2, "each_further_copy_eV": {"rev-vdW-DF2": 2.88, "r²SCAN+rVV10": 3.4, "optB88-vdW": 2.54, "RPBE": 5.27, "range": "2.73 eV, 78% of their mean size (0.86 eV without RPBE)", "signs": "agree"}, "mean_of_all_copies_eV": {"rev-vdW-DF2": 2.44, "r²SCAN+rVV10": 2.8, "optB88-vdW": 2.19, "RPBE": 4.95}, "in_rev-vdW-DF2": {"copies_by_their_bonds": {"N to 1 Al; O to 2 Al": 2, "O to 2 Al": 1, "N to 1 Al; O to 1 Al": 1}, "bonds_to_the_slab_Å": {"N–Al": "2.24 to 2.30", "O–Al": "1.78 to 1.95"}, "to_the_nearest_other_copy_Å": "3.51 to 3.72", "mean_bader_charge_e": -1.05, "work_function_eV": 2.15, "largest_move_of_a_slab_atom_Å": 0.75, "structure_Å": "C -1.58 6.29 2.90; C -0.17 6.74 2.56; O 0.09 6.68 1.15; C 0.85 5.83 3.22; N 2.19 6.06 2.64; C 2.71 7.39 3.04; C 3.11 5.01 3.13; C 6.95 -1.62 2.96; C 6.72 -0.17 2.58; O 6.80 0.04 1.16; C 7.77 0.74 3.19; N 7.64 2.11 2.64; C 6.41 2.77 3.13; C 8.82 2.89 3.06; C 9.72 9.42 3.29; C 8.83 8.54 2.43; O 9.53 8.20 1.20; C 8.42 7.24 3.13; N 7.57 7.49 4.30; C 6.19 7.74 3.91; C 7.64 6.39 5.25; C -1.82 13.06 3.63; C -0.62 12.17 3.25; O -0.86 11.39 2.13; C 0.63 13.05 3.13; N 1.85 12.36 2.61; C 3.03 13.14 3.01; C 1.98 11.01 3.20"}}, {"copies": 5, "per_nm²": 2.7, "each_further_copy_eV": {"rev-vdW-DF2": 3.19, "r²SCAN+rVV10": 3.75, "optB88-vdW": 2.8, "RPBE": 5.75, "range": "2.95 eV, 76% of their mean size (0.95 eV without RPBE)", "signs": "agree"}, "mean_of_all_copies_eV": {"rev-vdW-DF2": 2.59, "r²SCAN+rVV10": 2.99, "optB88-vdW": 2.32, "RPBE": 5.11}, "in_rev-vdW-DF2": {"copies_by_their_bonds": {"N to 1 Al; O to 2 Al": 2, "N to 1 Al; O to 1 Al": 1, "O to 2 Al": 1, "O to 1 Al": 1}, "bonds_to_the_slab_Å": {"N–Al": "2.21 to 2.37", "O–Al": "1.78 to 1.95"}, "to_the_nearest_other_copy_Å": "3.35 to 3.49", "mean_bader_charge_e": -1.0, "work_function_eV": 2.32, "largest_move_of_a_slab_atom_Å": 0.75, "structure_Å": "C -0.47 10.19 4.29; C 0.11 10.90 3.06; O -0.91 11.38 2.25; C 1.03 12.04 3.52; N 2.23 12.32 2.68; C 2.78 13.61 3.12; C 3.25 11.28 2.94; C 9.60 9.34 3.34; C 8.75 8.49 2.41; O 9.51 8.18 1.20; C 8.32 7.18 3.06; N 7.55 7.40 4.29; C 6.18 7.81 3.99; C 7.55 6.21 5.13; C 7.19 -1.65 2.93; C 6.76 -0.24 2.57; O 6.81 0.00 1.15; C 7.69 0.79 3.18; N 7.42 2.13 2.61; C 6.11 2.65 3.03; C 8.49 3.04 3.08; C -1.58 6.37 2.91; C -0.16 6.77 2.56; O 0.09 6.67 1.14; C 0.86 5.87 3.22; N 2.20 6.11 2.64; C 2.70 7.45 3.03; C 3.13 5.08 3.14; C 11.45 0.35 4.40; C 12.00 1.28 3.32; O 11.15 1.21 2.19; C 12.11 2.76 3.75; N 12.92 3.12 4.91; C 12.27 3.06 6.21; C 14.26 2.57 4.93"}}, {"copies": 6, "per_nm²": 3.3, "each_further_copy_eV": {"rev-vdW-DF2": 4.37, "r²SCAN+rVV10": 4.95, "optB88-vdW": 4.02, "RPBE": 7.27, "range": "3.25 eV, 63% of their mean size (0.93 eV without RPBE)", "signs": "agree"}, "mean_of_all_copies_eV": {"rev-vdW-DF2": 2.89, "r²SCAN+rVV10": 3.32, "optB88-vdW": 2.6, "RPBE": 5.47}, "in_rev-vdW-DF2": {"copies_by_their_bonds": {"O to 2 Al": 2, "N to 1 Al; O to 1 Al": 2, "O to 1 Al": 1, "N to 1 Al; O to 2 Al": 1}, "bonds_to_the_slab_Å": {"N–Al": "2.22 to 2.39", "O–Al": "1.77 to 1.94"}, "to_the_nearest_other_copy_Å": "3.23 to 3.43", "mean_bader_charge_e": -0.98, "work_function_eV": 2.36, "largest_move_of_a_slab_atom_Å": 0.6, "structure_Å": "C 14.86 6.82 3.20; C 13.63 7.28 2.45; O 13.52 6.60 1.18; C 12.34 7.03 3.23; N 12.33 7.62 4.57; C 11.09 8.32 4.86; C 12.62 6.66 5.62; C 4.40 4.79 3.36; C 5.03 6.18 3.41; O 4.66 7.03 2.33; C 4.64 6.89 4.72; N 5.05 6.18 5.93; C 6.48 6.27 6.17; C 4.30 6.64 7.09; C 6.72 1.83 4.51; C 7.56 2.10 3.25; O 6.81 1.80 2.11; C 7.97 3.57 3.27; N 9.24 3.92 2.59; C 9.38 5.37 2.72; C 10.37 3.27 3.26; C 2.65 10.08 3.02; C 1.51 10.97 2.56; O 1.34 10.82 1.13; C 0.16 10.78 3.30; N -0.08 11.88 4.24; C -1.49 11.99 4.59; C 0.76 11.79 5.42; C 4.09 0.28 2.98; C 3.13 1.37 2.54; O 2.81 1.25 1.14; C 1.82 1.25 3.28; N 0.72 1.96 2.59; C -0.56 1.36 3.02; C 0.75 3.39 2.94; C 8.44 12.41 4.50; C 8.28 11.99 3.03; O 9.21 12.69 2.24; C 8.50 10.46 2.97; N 7.39 9.56 2.53; C 6.11 9.96 3.16; C 7.74 8.21 3.01"}}, {"copies": 7, "per_nm²": 3.8, "each_further_copy_eV": {"rev-vdW-DF2": 3.55, "r²SCAN+rVV10": 3.82, "optB88-vdW": 3.16, "RPBE": 5.99, "range": "2.83 eV, 69% of their mean size (0.66 eV without RPBE)", "signs": "agree"}, "mean_of_all_copies_eV": {"rev-vdW-DF2": 2.98, "r²SCAN+rVV10": 3.39, "optB88-vdW": 2.68, "RPBE": 5.54}, "in_rev-vdW-DF2": {"copies_by_their_bonds": {"O to 2 Al": 4, "O to 1 Al": 2, "N to 1 Al; O to 1 Al": 1}, "bonds_to_the_slab_Å": {"N–Al": "2.22", "O–Al": "1.77 to 1.94"}, "to_the_nearest_other_copy_Å": "3.20 to 3.37", "mean_bader_charge_e": -0.96, "work_function_eV": 2.64, "largest_move_of_a_slab_atom_Å": 0.62, "structure_Å": "C 4.01 9.47 3.26; C 4.98 8.70 2.40; O 5.24 9.46 1.18; C 6.35 8.48 3.07; N 6.42 7.71 4.30; C 6.01 6.33 4.17; C 5.96 8.34 5.52; C -0.90 5.66 3.11; C 0.43 5.98 2.48; O 0.26 6.66 1.18; C 1.28 6.85 3.42; N 0.54 7.91 4.07; C 0.26 9.04 3.19; C 1.02 8.28 5.38; C 6.96 11.75 2.74; C 7.34 13.18 2.51; O 6.79 13.64 1.23; C 6.79 14.10 3.60; N 6.91 13.58 4.96; C 8.27 13.38 5.41; C 6.18 14.41 5.92; C 8.91 3.54 3.94; C 10.21 3.19 3.22; O 10.27 3.77 1.96; C 10.43 1.68 3.17; N 11.71 1.22 2.53; C 11.94 -0.17 2.99; C 12.85 2.04 3.00; C 3.45 13.30 3.38; C 1.98 12.95 3.42; O 1.55 12.33 2.23; C 1.69 12.01 4.60; N 1.87 12.65 5.90; C 0.64 13.23 6.40; C 2.49 11.78 6.89; C 4.90 3.45 3.37; C 3.46 3.94 3.35; O 2.83 3.59 2.14; C 2.64 3.32 4.49; N 3.21 3.49 5.82; C 2.64 2.55 6.77; C 3.07 4.85 6.32; C 9.56 6.87 3.14; C 10.10 8.11 2.49; O 9.44 8.29 1.19; C 9.90 9.41 3.29; N 10.46 9.33 4.65; C 11.09 10.57 5.08; C 9.48 8.93 5.64"}}, {"copies": 8, "per_nm²": 4.4, "mean_of_all_copies_eV": {"rev-vdW-DF2": 3.2, "r²SCAN+rVV10": 3.66, "optB88-vdW": 2.87, "RPBE": 5.77}, "in_rev-vdW-DF2": {"copies_by_their_bonds": {"O to 2 Al": 6, "O to 1 Al": 2}, "bonds_to_the_slab_Å": {"O–Al": "1.76 to 2.01"}, "to_the_nearest_other_copy_Å": "2.99 to 3.34", "work_function_eV": 2.68, "largest_move_of_a_slab_atom_Å": 1.42, "structure_Å": "C -0.35 -1.65 3.05; C 1.16 -1.55 3.01; O 1.63 -0.74 1.89; C 1.79 -0.96 4.28; N 1.20 -1.44 5.53; C 1.72 -0.72 6.67; C 1.39 -2.88 5.72; C 13.14 8.51 2.87; C 13.53 7.07 2.70; O 13.48 6.69 1.28; C 14.87 6.76 3.37; N 14.80 7.20 4.77; C 16.10 7.22 5.43; C 13.83 6.47 5.57; C 9.65 11.92 3.28; C 9.65 10.40 3.36; O 10.19 9.81 2.21; C 10.50 9.93 4.56; N 10.07 10.47 5.85; C 11.17 10.55 6.80; C 8.97 9.71 6.41; C 3.66 9.67 2.75; C 4.98 8.97 2.51; O 5.52 9.46 1.23; C 5.95 9.27 3.67; N 5.40 8.76 4.92; C 5.25 9.70 6.01; C 5.90 7.47 5.34; C 8.49 6.81 3.12; C 9.67 6.05 2.56; O 10.30 6.85 1.51; C 10.68 5.68 3.66; N 10.17 4.95 4.81; C 9.30 3.83 4.51; C 9.77 5.71 5.97; C 7.66 14.85 3.08; C 6.51 14.08 2.46; O 6.90 13.72 1.10; C 6.12 12.78 3.16; N 5.75 12.87 4.57; C 4.89 14.00 4.87; C 6.83 12.75 5.54; C 5.56 4.26 3.24; C 4.06 4.36 3.43; O 3.38 3.72 2.36; C 3.51 3.72 4.73; N 4.02 4.23 6.01; C 3.05 4.00 7.07; C 5.31 3.71 6.45; C 13.72 3.15 3.26; C 12.62 2.15 3.03; O 12.96 1.30 1.90; C 12.27 1.26 4.23; N 11.72 1.96 5.39; C 10.75 1.14 6.09; C 12.73 2.42 6.33"}}, {"copies": 10, "per_nm²": 5.5, "mean_of_all_copies_eV": {"rev-vdW-DF2": 4.3, "r²SCAN+rVV10": 4.75, "optB88-vdW": 3.98, "RPBE": 7.28}, "in_rev-vdW-DF2": {"copies_by_their_bonds": {"O to 1 Al": 5, "O to 2 Al": 5}, "bonds_to_the_slab_Å": {"O–Al": "1.78 to 1.90"}, "to_the_nearest_other_copy_Å": "2.95", "mean_bader_charge_e": -0.96, "work_function_eV": 3.13, "largest_move_of_a_slab_atom_Å": 0.99, "structure_Å": "C 0.02 2.37 4.90; C 1.10 1.60 4.15; O 1.25 1.90 2.75; C 2.39 1.79 4.98; N 2.13 1.54 6.41; C 3.15 2.03 7.31; C 1.60 0.26 6.83; C 10.83 7.78 4.90; C 11.92 7.00 4.14; O 12.06 7.30 2.75; C 13.20 7.19 4.98; N 12.95 6.95 6.41; C 13.97 7.43 7.31; C 12.42 5.66 6.83; C 8.12 13.18 4.90; C 9.21 12.41 4.15; O 9.36 12.71 2.75; C 10.50 12.60 4.98; N 10.24 12.35 6.41; C 11.26 12.84 7.31; C 9.71 11.07 6.82; C 5.42 5.07 4.90; C 6.51 4.30 4.14; O 6.66 4.60 2.75; C 7.80 4.49 4.98; N 7.54 4.24 6.41; C 8.56 4.73 7.31; C 7.01 2.96 6.82; C 2.72 10.48 4.90; C 3.81 9.71 4.15; O 3.95 10.01 2.75; C 5.09 9.90 4.98; N 4.84 9.65 6.41; C 5.86 10.14 7.31; C 4.31 8.37 6.83; C 8.31 9.65 2.72; C 8.33 8.32 2.01; O 9.45 8.15 1.11; C 8.29 7.12 2.94; N 7.24 7.26 3.91; C 5.96 7.50 3.30; C 7.54 7.84 5.20; C 5.61 15.05 2.72; C 5.63 13.73 2.01; O 6.75 13.55 1.11; C 5.58 12.53 2.94; N 4.54 12.67 3.91; C 3.25 12.90 3.31; C 4.84 13.24 5.20; C 2.90 6.95 2.72; C 2.92 5.62 2.01; O 4.04 5.44 1.11; C 2.88 4.42 2.94; N 1.83 4.56 3.91; C 0.55 4.79 3.31; C 2.13 5.14 5.20; C 13.72 12.35 2.72; C 13.74 11.03 2.01; O 14.86 10.85 1.11; C 13.69 9.83 2.94; N 12.65 9.97 3.91; C 11.36 10.20 3.30; C 12.95 10.54 5.20; C 11.01 4.24 2.72; C 11.03 2.92 2.01; O 12.15 2.74 1.11; C 10.99 1.72 2.94; N 9.94 1.86 3.91; C 8.66 2.09 3.31; C 10.24 2.43 5.20"}}], "denser_layers": "The search stopped once further copies bound over 3.5 eV more weakly than a lone one on PET-MAD. ", "unevenness": "In rev-vdW-DF2 these counts lie above patches of a thinner and a denser layer: 6 (0.41 eV a cell). Either the copies gather into islands, or the denser layer rebuilds the face, or the cell or the search missed a lower arrangement.", "lower_structures": ["In rev-vdW-DF2, with 10 in the cell, a start in which one of the slab's atoms left its site ended 1.75 eV a cell lower, so that layer is at best metastable."], "whether_the_methods_agree_on_further_copies": {"margin_eV": 0.05, "on_each_member's_sign": {"agree": 7, "disagree": 0}, "on_each_pair's_order": {"agree": 20, "disagree": 0, "too_close_to_tell": 1}}, "doubts": ["Some of these results are doubtful; see the notes after them."], "notes_on_the_results": {"doubts": ["With 8, 10 in the cell, atoms of the slab move by up to 1.4 Å, which the listed structures don't show. So those energies include a lifting of atoms or a rebuilding of the face, which wasn't searched for itself. They can lie several eV a cell above the lowest, so no further copy's energy is listed between such a row and the next."]}, "run_times": ["a search for a fragment's layers with the learned potential PET-MAD (300 atoms): 11,188 s on 16 vCPUs (AMD EPYC).", "anneals by molecular dynamics, and relaxations with a learned potential, and not DFT, 9 runs (129 to 300 atoms): 99 to 163 s each on one shared H100.", "relaxations with a learned potential, and not DFT, 9 runs (129 to 300 atoms): 2 to 6 s each on one shared H100.", "rev-vdW-DF2 relaxation of a slab in our DFT code, 37 runs (110 to 300 atoms): 31 to 1,125 s each on 16 vCPUs (AMD EPYC).", "rev-vdW-DF2 single point on a slab in our DFT code, with a search for lower electronic states, 6 runs (110 to 186 atoms): 26 to 308 s each on 16 vCPUs (AMD EPYC).", "r²SCAN+rVV10 single point on a slab in our DFT code, with a search for lower electronic states, 5 runs (110 to 186 atoms): 165 to 332 s each on 16 vCPUs (AMD EPYC).", "optB88-vdW single point on a slab in our DFT code, with a search for lower electronic states, 5 runs (110 to 186 atoms): 61 to 127 s each on 16 vCPUs (AMD EPYC).", "RPBE single point on a slab in our DFT code, with a search for lower electronic states, 5 runs (110 to 186 atoms): 47 to 90 s each on 16 vCPUs (AMD EPYC).", "rev-vdW-DF2 single point on a slab in our DFT code, with a search for lower electronic states, 5 runs (205 to 300 atoms): 170 to 259 s each on 32 vCPUs (AMD EPYC).", "r²SCAN+rVV10 single point on a slab in our DFT code, with a search for lower electronic states, 5 runs (205 to 300 atoms): 139 to 209 s each on 32 vCPUs (AMD EPYC).", "optB88-vdW single point on a slab in our DFT code, with a search for lower electronic states, 5 runs (205 to 300 atoms): 58 to 89 s each on 32 vCPUs (AMD EPYC).", "RPBE single point on a slab in our DFT code, with a search for lower electronic states, 5 runs (205 to 300 atoms): 53 to 70 s each on 32 vCPUs (AMD EPYC)."]}